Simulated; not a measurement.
{"formula": "Rh3Ir7", "space_group": "C2/m", "property": "orbital make-up of the electronic states", "method": {"name": "r²SCAN, with Löwdin's projections of the states", "program": "our DFT code", "known_error": "In our tests on 61 crystals, our DFT code and VASP agreed within 0.05 eV on a centre and 1 point on a share nine times in ten, but another choice of orbitals often changes a share by 10 to 60% of itself, and typically moves a centre by 0.1 eV, or by 0.3 for an early metal's d and 0.7 for a metal's p."}, "notes": ["Our DFT code projects the states on free atoms' orbitals, made orthogonal by Löwdin's method, and our own script averages over energy, so counts and shares are approximate.", "A shell's centre is the mean energy of the middle 80% of its filled states, over all its element's atoms, and its marks are the means around their 10% and 90% points. Its count includes its share of the bonds, so a formally empty shell has one too.", "Energies are from the Fermi level, and states are counted down to −12 eV. A shell may have gaps between its marks, so its centre is a mean and needn't be a level. Weight in a distant band can pull a mark far out, and the centre too.", "Densities of states are of both spins, and are converged to about 5%, except beside narrow peaks and in dips. Those at the Fermi level are averaged over about 0.1 eV, so beside a steep edge they take in its tail.", "The rest of the states lies in shells that aren't named, such as most elements' outer s, or in no orbital, as between the atoms. Most metals' empty p shells aren't projected on, so their neighbours' counts and shares take in part of that weight.", "These states are calculated without spin–orbit coupling, which would split Ir 5d."], "values": {"filled_shells": {"Rh 4d": {"electrons_per_atom": 8.1, "centre_eV": -3.49, "lower_mark_eV": -6.4, "upper_mark_eV": -0.9}, "Ir 5d": {"electrons_per_atom": 7.8, "centre_eV": -3.85, "lower_mark_eV": -6.7, "upper_mark_eV": -0.9}}, "states_at_the_fermi_level_per_eV_per_atom": 0.96, "mean_states_per_eV_per_atom_in_ranges_from_the_fermi_level": {"−1.5 to 0 eV": 0.96, "−0.3 to 0 eV": 0.93, "0 to 0.3 eV": 1.05, "0 to 1.5 eV": 1.08}, "shares_at_the_fermi_level_percent": {"Ir 5d": 67, "Rh 4d": 28, "the rest": 5}, "states_at_the_fermi_level_per_eV_per_atom_of_its_element": {"Rh 4d": 0.91, "Ir 5d": 0.92}}, "structure": {"cell": {"a": 13.809, "b": 3.83, "c": 5.417, "beta": 101.25}, "sites": [["Rh", "2a", 0, 0, 0], ["Rh", "4i", 0.1988, 0, 0.5996], ["Ir", "2c", 0, 0, 0.5], ["Ir", "4i", 0.2004, 0, 0.0998], ["Ir", "4i", 0.399, 0, 0.1993], ["Ir", "4i", 0.4006, 0, 0.7008]], "relaxed_in": "r²SCAN", "starting_structure": "a calculated one from the Alexandria database"}, "ground_state": {"method": "r²SCAN", "program": "our DFT code", "energy_above_hull_meV_per_atom": 10, "magnetic_order": "none"}, "notes_on_the_results": {"notes": ["Within 1.5 eV of the Fermi level the density of states, per eV and atom and averaged over about 0.1 eV, is highest (1.51) at +0.60 eV. Within 1.5 eV of the Fermi level it is lowest (0.43) at the upper end of that range."]}, "run_times": {"this_property": ["Our DFT code, r²SCAN single point with density of states (10 atoms, 700 k-points, 4,212-point k-mesh for the density of states): 61 s on 16 vCPUs (AMD EPYC)."]}}